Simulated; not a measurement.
{"material": "amorphous SiO₂/largely crystalline HfO₂ with an oxide layer of 75% Sn and 25% Na", "family": "dipole layers between amorphous silica and largely crystalline hafnia", "design": {"dopant": "Na", "codopant": "Sn", "share": 75}, "added_cations_1e14_per_cm2": {"Na": 1.81, "Sn": 5.44}, "method": "Learned potentials made this structure. NEP89 quenched the two films, and PET-MAD relaxed them, and then, with every mass set to 25 u, melted the middle of the stack at 5000 K, held it at 3200 K for 4.5 ps, cooled it to 1400 K in 9 ps and then to 100 K, and relaxed it. r²SCAN at 500 eV (PAW, Γ point, dipole correction) then relaxed it for up to 12 steps, towards 0.12 eV/Å. Atoms tagged 0 stayed where the potentials put them, and those tagged 2 moved as one body. The undoped stacks' and crystalline oxides' values were calculated beforehand in the DFT code, with the same PAW files. A threshold shift is the vacuum step of a blank, which is the same stack with a layer of HfO₂, less this stack's.", "check_against_measurements": "This method missed its check: for six elements, differences between mean shifts were 0.32 V off, where 0.25 was allowed and predicting no change gives 0.44. That supports a large change's direction, and not its size. The other quantities are unchecked. No measured shift was compared for Na. No measured shift was compared for Sn.", "limits": "There is no silicon channel, gate metal or fixed charge, and the layer was put at the interface by hand. The potentials have no explicit long-range electrostatics. PET-MAD's energies favour large dipoles more than r²SCAN's do, so it probably exaggerates differences between layers. The slab's free faces can set its gap. The melt's height is fixed by an assumed volume for each oxide, which the added thickness mostly repeats.", "note": "This is one small glass. Its step scatters from glass to glass by 0.6 to 1.2 V, depending on the layer, so only the mean of many is a prediction. A state's shares are as the DFT code divides it among the atoms, and another division would give other shares.", "zero_of_the_shifts": "The blank only adds HfO₂ to HfO₂, which should shift nothing, yet its vacuum step lies 0.26 ± 0.05 V from that of the stack with no layer, for an unknown cause. So the zero of these shifts is unsure by about that much, and those from the blank were mostly more negative than the measured ones.", "threshold_shift_of_all_cells_V": {"mean": -0.454, "standard_error": 0.077, "cells": 123, "mean_from_the_stack_with_no_layer": -0.196}, "r2SCAN": {"vacuum_step_hafnia_less_silica_eV": -1.08, "slab_gap_eV": 2.657, "highest_filled_state_shares": {"Si": 0.0, "O": 0.96, "Hf": 0.04, "Sn": 0.0, "Na": 0.0}, "lowest_empty_state_shares": {"Si": 0.03, "O": 0.58, "Hf": 0.03, "Sn": 0.35, "Na": 0.01}, "threshold_shift_V": -0.546, "largest_force_left_eV_per_angstrom": 0.043, "dopants": {"Na": {"effective_coordination_number": 4.17, "oxygen_bond_angstrom": 2.473, "share_of_its_oxygens_on_Si": 0.44, "share_of_its_oxygens_on_Hf": 0.78}, "Sn": {"effective_coordination_number": 4.8, "oxygen_bond_angstrom": 2.009, "share_of_its_oxygens_on_Si": 0.57, "share_of_its_oxygens_on_Hf": 0.35}}, "Si_O_Si_bridges": 40, "oxygens_on_one_Si": 16, "O_O_bonds": 0}, "structure_from_the_learned_potentials": {"cell_angstrom": [10.5, 10.5, 29.0], "elements": "Si Si O O Si O O Si O Si Si Si O O O O Si Si O O O O Si O O O O O Si O Si O O O O O Si O Si O Si O O O O O O O O O Si O Si Si Si Si O Si O O O O O Si Si O O O O O O Si O O O O O O Hf O O O O O Hf O O Hf O Hf O O Hf O O O Hf Hf O Hf Hf O O Hf O O O O Hf Hf O Hf Hf Hf O O O O Hf O O O O O O O Hf O Hf Hf O O Hf O O O O Hf Hf Hf O Hf O O Sn Sn O O Na Sn O Na O O O O O Sn O O O O Sn O Sn", "tags": "100111101110010111010010101001011010100111000111111010001110000100111010112212212112222221111121121222211212222121211112221111112122212121211122111111111111111111111", "positions_angstrom": [[0.398, 6.073, 16.324], [10.06, 7.42, 6.255], [2.42, 7.739, 7.393], [3.708, 8.121, 9.718], [9.175, 9.634, 13.286], [0.632, 3.461, 9.433], [6.241, 5.757, 10.064], [6.4, 3.985, 6.801], [6.226, 0.817, 10.93], [1.928, 1.549, 11.809], [7.087, 4.587, 13.292], [7.18, 6.887, 5.949], [9.618, 8.591, 7.307], [4.02, 8.931, 14.663], [2.889, 2.609, 8.318], [0.637, 9.311, 9.828], [0.788, 3.42, 11.045], [7.357, 4.695, 9.538], [6.654, 5.325, 5.859], [0.15, 4.718, 11.739], [2.307, 5.9, 5.598], [6.117, 7.909, 5.218], [5.032, 5.135, 10.989], [0.992, 3.598, 6.792], [4.25, 4.171, 9.943], [8.722, 7.001, 5.389], [10.067, 7.227, 11.255], [6.251, 1.048, 8.365], [8.091, 9.01, 7.672], [6.384, 7.774, 14.034], [3.432, 8.661, 8.244], [2.254, 0.658, 10.508], [2.504, 0.856, 13.108], [0.709, 1.144, 8.239], [9.65, 6.001, 15.306], [4.889, 4.062, 7.371], [9.432, 5.733, 11.403], [2.571, 5.163, 8.072], [4.986, 8.916, 5.843], [2.06, 8.035, 11.728], [1.528, 0.064, 9.184], [0.056, 9.543, 12.425], [0.806, 8.001, 5.351], [0.138, 6.085, 7.016], [6.625, 2.439, 6.22], [8.47, 1.262, 9.817], [6.848, 3.278, 10.174], [1.318, 7.398, 16.34], [0.313, 1.969, 11.718], [8.789, 5.255, 10.002], [3.584, 7.75, 11.267], [2.778, 10.134, 8.236], [0.588, 8.505, 11.266], [1.266, 2.675, 8.126], [3.678, 4.028, 8.438], [6.469, 0.862, 6.741], [5.74, 4.59, 12.363], [5.294, 8.816, 13.595], [7.538, 3.051, 13.568], [7.447, 4.266, 8.001], [7.717, 10.283, 6.684], [4.834, 8.659, 7.449], [3.55, 8.438, 5.157], [6.89, 1.73, 9.729], [1.484, 5.181, 6.846], [7.299, 7.582, 7.434], [2.348, 3.131, 11.542], [7.888, 9.04, 9.251], [8.693, 0.617, 13.665], [5.354, 0.035, 5.816], [4.669, 8.593, 12.115], [2.321, 7.546, 5.779], [4.872, 4.456, 16.567], [7.63, 8.119, 16.598], [3.654, 4.398, 23.792], [6.099, 7.892, 23.84], [0.039, 2.746, 18.082], [6.418, 6.14, 22.028], [7.535, 0.892, 22.308], [10.405, 6.078, 17.954], [3.698, 6.137, 21.832], [9.192, 8.736, 14.655], [2.567, 7.935, 20.144], [8.952, 9.64, 21.831], [7.536, 4.391, 22.314], [8.906, 7.892, 23.789], [3.652, 0.893, 23.783], [2.287, 7.889, 22.31], [6.094, 0.887, 23.833], [1.27, 4.369, 18.515], [7.829, 0.974, 20.187], [2.505, 6.128, 18.352], [9.299, 9.565, 19.78], [4.976, 1.953, 14.899], [8.9, 0.894, 23.784], [5.359, 9.673, 18.152], [1.319, 7.897, 18.414], [10.2, 6.14, 23.417], [10.288, 0.75, 16.298], [2.287, 4.391, 22.314], [4.952, 9.638, 23.412], [6.417, 2.642, 22.026], [1.172, 9.64, 22.03], [6.28, 4.469, 18.154], [2.544, 4.295, 20.187], [6.098, 4.387, 23.843], [2.68, 1.243, 16.034], [8.946, 2.645, 21.832], [4.949, 6.138, 23.419], [2.284, 0.892, 22.312], [3.697, 2.648, 21.833], [9.061, 6.057, 19.686], [7.539, 7.89, 22.313], [3.856, 2.545, 19.772], [1.168, 6.139, 22.023], [10.33, 0.794, 19.589], [10.355, 7.799, 19.889], [7.802, 7.871, 20.109], [9.107, 2.698, 19.649], [8.904, 4.398, 23.79], [3.7, 9.638, 21.827], [1.167, 2.64, 22.022], [2.591, 0.943, 20.149], [2.387, 9.679, 18.21], [5.072, 7.964, 20.011], [10.312, 4.434, 19.933], [0.999, 0.824, 17.892], [8.056, 8.978, 12.291], [10.199, 9.639, 23.419], [3.963, 6.229, 19.729], [0.849, 7.888, 23.839], [0.843, 0.892, 23.841], [4.949, 2.64, 23.418], [7.627, 2.759, 18.219], [0.847, 4.388, 23.84], [7.81, 4.385, 20.202], [3.656, 7.891, 23.782], [3.888, 9.697, 19.686], [10.198, 2.641, 23.416], [6.518, 7.942, 18.48], [7.911, 9.811, 18.332], [6.547, 0.896, 18.548], [6.423, 9.639, 22.02], [8.946, 6.142, 21.831], [8.863, 9.834, 16.459], [7.825, 10.148, 10.783], [8.282, 5.534, 12.565], [3.933, 6.202, 11.486], [3.651, 6.484, 16.268], [3.917, 2.777, 16.483], [5.042, 4.383, 19.691], [10.223, 2.959, 15.602], [2.588, 2.763, 18.084], [5.131, 2.301, 17.999], [5.228, 6.438, 18.058], [7.29, 0.656, 16.185], [1.229, 4.665, 16.328], [7.937, 6.98, 15.011], [7.663, 5.988, 18.206], [10.355, 9.33, 17.877], [5.133, 0.892, 20.036], [6.965, 5.282, 14.751], [3.704, 0.384, 14.541], [5.706, 10.424, 13.589], [6.925, 1.358, 14.355]]}, "structure_after_r2SCAN": {"cell_angstrom": [10.5, 10.5, 29.0], "elements": "Si Si O O Si O O Si O Si Si Si O O O O Si Si O O O O Si O O O O O Si O Si O O O O O Si O Si O Si O O O O O O O O O Si O Si Si Si Si O Si O O O O O Si Si O O O O O O Si O O O O O O Hf O O O O O Hf O O Hf O Hf O O Hf O O O Hf Hf O Hf Hf O O Hf O O O O Hf Hf O Hf Hf Hf O O O O Hf O O O O O O O Hf O Hf Hf O O Hf O O O O Hf Hf Hf O Hf O O Sn Sn O O Na Sn O Na O O O O O Sn O O O O Sn O Sn", "tags": "100111101110010111010010101001011010100111000111111010001110000100111010112212212112222221111121121222211212222121211112221111112122212121211122111111111111111111111", "positions_angstrom": [[0.328, 6.394, 16.279], [10.06, 7.42, 6.255], [2.42, 7.739, 7.393], [3.698, 8.153, 9.73], [9.055, 9.686, 13.191], [0.638, 3.483, 9.42], [6.202, 5.77, 10.028], [6.4, 3.985, 6.801], [6.089, 0.807, 10.915], [1.847, 1.567, 11.813], [7.063, 4.744, 13.296], [7.18, 6.887, 5.949], [9.618, 8.591, 7.307], [3.877, 9.116, 14.727], [2.889, 2.609, 8.318], [0.633, 9.314, 9.784], [0.754, 3.452, 11.036], [7.316, 4.689, 9.536], [6.654, 5.325, 5.859], [0.124, 4.761, 11.717], [2.307, 5.9, 5.598], [6.117, 7.909, 5.218], [4.997, 5.178, 10.976], [0.992, 3.598, 6.792], [4.215, 4.186, 9.952], [8.722, 7.001, 5.389], [10.02, 7.248, 11.176], [6.251, 1.048, 8.365], [8.091, 9.01, 7.672], [6.227, 7.941, 14.126], [3.432, 8.661, 8.244], [2.215, 0.671, 10.523], [2.36, 0.873, 13.14], [0.709, 1.144, 8.239], [9.555, 6.263, 15.29], [4.889, 4.062, 7.371], [9.399, 5.764, 11.37], [2.571, 5.163, 8.072], [4.986, 8.916, 5.843], [1.982, 8.041, 11.716], [1.528, 0.068, 9.182], [-0.054, 9.574, 12.349], [0.806, 8.001, 5.351], [0.138, 6.085, 7.016], [6.625, 2.439, 6.22], [8.391, 1.231, 9.929], [6.784, 3.277, 10.165], [1.223, 7.732, 16.271], [0.247, 2.006, 11.676], [8.752, 5.231, 9.992], [3.514, 7.784, 11.277], [2.778, 10.134, 8.236], [0.525, 8.528, 11.222], [1.266, 2.675, 8.126], [3.678, 4.028, 8.438], [6.469, 0.862, 6.741], [5.717, 4.687, 12.363], [5.13, 8.96, 13.647], [7.509, 3.214, 13.612], [7.447, 4.266, 8.001], [7.717, 10.283, 6.684], [4.834, 8.659, 7.449], [3.55, 8.438, 5.157], [6.833, 1.719, 9.757], [1.484, 5.181, 6.846], [7.299, 7.582, 7.434], [2.299, 3.144, 11.563], [7.878, 9.058, 9.246], [8.454, 0.674, 13.332], [5.354, 0.035, 5.816], [4.541, 8.639, 12.176], [2.321, 7.546, 5.779], [4.792, 4.757, 16.486], [7.539, 8.436, 16.586], [3.586, 4.75, 23.732], [6.031, 8.245, 23.779], [-0.045, 3.084, 18.024], [6.351, 6.493, 21.967], [7.468, 1.245, 22.247], [10.328, 6.419, 17.9], [3.63, 6.49, 21.771], [9.097, 8.962, 14.646], [2.494, 8.286, 20.074], [8.885, 9.992, 21.77], [7.468, 4.744, 22.253], [8.839, 8.245, 23.728], [3.585, 1.246, 23.722], [2.219, 8.242, 22.249], [6.026, 1.24, 23.772], [1.201, 4.706, 18.457], [7.764, 1.322, 20.129], [2.428, 6.472, 18.293], [9.222, 9.911, 19.724], [4.868, 2.144, 14.846], [8.832, 1.247, 23.724], [5.272, 10.016, 18.099], [1.239, 8.239, 18.351], [10.133, 6.492, 23.356], [10.18, 1.083, 16.216], [2.219, 4.744, 22.253], [4.884, 9.991, 23.351], [6.35, 2.995, 21.965], [1.105, 9.993, 21.969], [6.209, 4.797, 18.094], [2.471, 4.639, 20.121], [6.03, 4.74, 23.783], [2.597, 1.505, 16.052], [8.878, 2.998, 21.771], [4.882, 6.491, 23.359], [2.216, 1.245, 22.252], [3.629, 3.001, 21.773], [8.984, 6.399, 19.621], [7.471, 8.242, 22.253], [3.781, 2.887, 19.715], [1.1, 6.492, 21.962], [10.261, 1.123, 19.509], [10.282, 8.147, 19.826], [7.725, 8.218, 20.036], [9.036, 3.04, 19.59], [8.837, 4.75, 23.729], [3.632, 9.99, 21.767], [1.099, 2.993, 21.962], [2.52, 1.295, 20.086], [2.295, 10.028, 18.158], [4.992, 8.303, 19.958], [10.233, 4.781, 19.871], [0.917, 1.17, 17.792], [7.972, 8.87, 12.26], [10.132, 9.992, 23.358], [3.883, 6.562, 19.667], [0.781, 8.241, 23.779], [0.775, 1.245, 23.78], [4.881, 2.993, 23.358], [7.559, 3.084, 18.142], [0.78, 4.741, 23.779], [7.724, 4.73, 20.123], [3.588, 8.244, 23.721], [3.8, 10.043, 19.631], [10.13, 2.994, 23.356], [6.414, 8.279, 18.44], [7.84, 10.17, 18.267], [6.466, 1.23, 18.515], [6.355, 9.992, 21.959], [8.878, 6.495, 21.77], [8.796, 10.129, 16.406], [7.666, 10.104, 10.814], [8.255, 5.615, 12.526], [3.887, 6.237, 11.465], [3.546, 6.778, 16.148], [3.847, 3.072, 16.414], [4.962, 4.711, 19.616], [9.835, 3.383, 15.713], [2.521, 3.113, 18.012], [5.049, 2.612, 17.935], [5.153, 6.76, 18.002], [7.252, 0.925, 16.053], [1.157, 4.994, 16.292], [7.82, 7.211, 15.077], [7.599, 6.304, 18.116], [10.273, 9.66, 17.8], [5.067, 1.234, 19.995], [6.948, 5.467, 14.74], [3.583, 0.572, 14.596], [5.538, 10.561, 13.571], [6.808, 1.497, 14.222]]}, "run_times": ["melt and quench of 2 cells with the learned potential PET-MAD, 64 runs (165 atoms): 2,116 to 9,102 s each on 4 vCPUs (AMD EPYC, Intel Xeon).", "r²SCAN relaxation, 128 runs (165 atoms): 138 to 1,027 s each on 16 vCPUs (AMD EPYC, Intel Xeon).", "HSE06 single point, 4 runs (165 atoms): 750 to 912 s each on 16 vCPUs (Intel Xeon)."]}